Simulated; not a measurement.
{"formula": "HfTiZn4", "space_group": "Pmmm", "property": "magnetic ordering temperature, exchange couplings and magnons", "method": {"name": "r²SCAN linear response, with a classical Monte Carlo", "program": "The DFT code and UppASD 6.0.2"}, "notes": ["The spins are turned slightly, with all the electrons free to relax, and the energy is mapped on E = −Σ J e·e over pairs of unit vectors, so a positive J favours parallel spins.", "The Curie–Weiss temperature is much rougher than an ordering temperature, and can have the wrong sign where couplings compete.", "A coupling's neighbours are the number of such pairs that an atom of its first site has, on average.", "The values leave out spin–orbit coupling.", "The remaining notes are on the crystal's structure and ground state.", "r²SCAN can give a metal moments that are too large, or that the real one lacks, and can choose the wrong order."], "caution": "Some of these results are doubtful; see the notes after them.", "values": {"neel_temperature_K": 107, "mean_field_temperature_K": 149, "curie_weiss_temperature_K": 91, "model_keeps_the_order": true, "magnon_bandwidth_meV": 131, "fastest_magnon_speed_km_per_s": 27, "slowest_magnon_speed_km_per_s": 14, "mean_spins_with_what_they_induce_μB": {"Ti": 0.88}, "chief_couplings": [{"pair": "Ti–Ti", "distance_Å": 3.01, "neighbours": 2, "spins": "parallel", "J_meV": 8.6}, {"pair": "Ti–Ti", "distance_Å": 4.26, "neighbours": 2, "spins": "opposed", "J_meV": -2.9}, {"pair": "Ti–Ti", "distance_Å": 6.01, "neighbours": 2, "spins": "parallel", "J_meV": 3.4}, {"pair": "Ti–Ti", "distance_Å": 7.39, "neighbours": 2, "spins": "opposed", "J_meV": -0.8}, {"pair": "Ti–Ti", "distance_Å": 9.02, "neighbours": 2, "spins": "parallel", "J_meV": 2.6}, {"pair": "Ti–Ti", "distance_Å": 9.04, "neighbours": 8, "spins": "parallel", "J_meV": 0.21}, {"pair": "Ti–Ti", "distance_Å": 9.04, "neighbours": 4, "spins": "parallel", "J_meV": -0.08}]}, "structure": {"cell": {"a": 3.007, "b": 4.261, "c": 7.386}, "sites": [["Hf", "1a", 0, 0, 0], ["Ti", "1g", 0, 0.5, 0.5], ["Zn", "2s", 0.5, 0, 0.3375], ["Zn", "2t", 0.5, 0.5, 0.1714]], "relaxed_in": "r²SCAN", "starting_structure": "a calculated one from the Alexandria database"}, "ground_state": {"method": "r²SCAN", "program": "dft", "energy_above_hull_meV_per_atom": 49, "magnetic_order": "antiferromagnetic"}, "notes_on_the_results": {"notes": ["In this calculation it is a metal.", "All of one atom's couplings add up to: Ti +38.5 meV. In such a sum each counts as positive where it favours this order. The model fades them out between 12 and 24 Å, and each sum is of the faded ones, though the chief couplings are given whole. In the model, parallel spins lie 7.5 meV per spin above this order, with the structure held.", "In the model this order is stable against every small turn, so no spiral, canting or other order lies lower.", "Moments this small change their size as they turn, which the model leaves out, so the temperatures may be wrong by a factor of two or more.", "The magnons are from linear spin-wave theory without anisotropy. The higher magnons would be broadened by the electrons' spin flips. The model holds these small moments at a fixed size, so its magnons may be far off.", "The response is on a k-mesh of 512 points, with a smearing of 0.1 eV.", "A metal's distant couplings converge slowly. In our test on 142 metals of up to 16 atoms, by the force theorem, a k-mesh 1.5 times as fine, with the couplings faded out by 36 Å, changed the mean-field temperature by a median 1%. It changed those stiffnesses and magnon speeds that we would give as values by a median 3%, and one in ten by over 14%, and it reversed the order's stability against small turns in 9 of the metals."]}, "run_times": {"this_property": ["r²SCAN single point (12 atoms, 80 k-points, spin-polarised, light settings): 14 s on 4 vCPUs (AMD EPYC).", "r²SCAN single point with exchange couplings (12 atoms, 512 k-points, spin-polarised): 9.2 min on 16 vCPUs (Intel Xeon).", "UppASD, classical Heisenberg Monte Carlo temperature scan with the model's ground state and spin waves (2 spins and 626 couplings per cell, supercells of some thousands of spins): 4.6 min on 2 vCPUs (AMD EPYC).", "Together these used 2.6 vCPU-hours."]}}